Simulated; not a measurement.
{"formula": "BeInAlS4", "space_group": "I-4", "property": "orbital make-up of the electronic states", "method": {"name": "r²SCAN, with Löwdin's projections of the states", "program": "our DFT code", "known_error": "In our tests on 61 crystals, our DFT code and VASP agreed within 0.05 eV on a centre and 1 point on a share nine times in ten, but another choice of orbitals often changes a share by 10 to 60% of itself, and typically moves a centre by 0.1 eV, or by 0.3 for an early metal's d and 0.7 for a metal's p."}, "notes": ["Our DFT code projects the states on free atoms' orbitals, made orthogonal by Löwdin's method, and our own script averages over energy, so counts and shares are approximate.", "A shell's centre is the mean energy of the middle 80% of its filled states, over all its element's atoms, and its marks are the means around their 10% and 90% points. Its count includes its share of the bonds, so a formally empty shell has one too.", "Energies are from the valence-band top, and states are counted down to −17 eV. A shell may have gaps between its marks, so its centre is a mean and needn't be a level. Weight in a distant band can pull a mark far out, and the centre too.", "The shares of the highest filled and the lowest empty state are means over any states that are degenerate with them. Those within 0.3 eV can differ, since a flatter band nearby can outweigh that state.", "The rest of the states lies in shells that aren't named, such as most elements' outer s, or in no orbital, as between the atoms.", "These states are calculated without spin–orbit coupling, which would split In 5p.", "The remaining notes are on the crystal's structure and ground state.", "The gap in r²SCAN is typically 20 to 30% too narrow, by our tests."], "structure": {"cell": {"a": 5.403, "c": 10.062}, "sites": [["Be", "2a", 0, 0, 0], ["In", "2c", 0, 0.5, 0.25], ["Al", "2d", 0, 0.5, 0.75], ["S", "8g", 0.2174, 0.252, 0.8886]], "relaxed_in": "r²SCAN", "starting_structure": "a calculated one from the Alexandria database"}, "values": {"filled_shells": {"In 5s": {"electrons_per_atom": 0.9, "centre_eV": -5.54, "lower_mark_eV": -12.3, "upper_mark_eV": -2.9}, "In 5p": {"electrons_per_atom": 1.5, "centre_eV": null, "lower_mark_eV": null, "upper_mark_eV": -1.2}, "Al 3p": {"electrons_per_atom": 1.6, "centre_eV": null, "lower_mark_eV": null, "upper_mark_eV": -1.4}, "S 3p": {"electrons_per_atom": 4.6, "centre_eV": -2.01, "lower_mark_eV": -4.6, "upper_mark_eV": -0.3}}, "shares_within_0.3_eV_of_the_valence_band_top_percent": {"S 3p": 94, "Al 3p": 1, "In 5p": 1, "the rest": 4}, "shares_within_0.3_eV_of_the_conduction_band_bottom_percent": {"In 5s": 38, "S 3p": 26, "In 5p": 2, "Al 3p": 2, "the rest": 31}, "shares_of_the_highest_filled_state_percent": {"S 3p": 94, "Al 3p": 1, "the rest": 4}, "shares_of_the_lowest_empty_state_percent": {"In 5s": 40, "S 3p": 24, "the rest": 36}}, "ground_state": {"method": "r²SCAN", "program": "our DFT code", "energy_above_hull_meV_per_atom": 9, "magnetic_order": "none"}, "notes_on_the_results": {"notes": ["Part of In 5p lies far down, among the s bands, which pull its lower mark down to −12.2 eV, and can pull its centre too, which comes out at −4.80 eV, so neither is given as a value.", "Part of Al 3p lies far down, among the s bands, which pull its lower mark down to −12.2 eV, and can pull its centre too, which comes out at −5.64 eV, so neither is given as a value."]}, "run_times": {"this_property": ["Our DFT code, r²SCAN single point with density of states (7 atoms, 6×6×6 k-mesh, 12×12×12 k-mesh for the density of states): 13 s on 16 vCPUs (Intel Xeon)."]}}